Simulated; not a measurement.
{"formula": "Ta3NbC2As2", "space_group": "P3m1", "property": "Bader charges", "method": {"name": "r²SCAN, with Bader's analysis of the density", "program": "our DFT code", "known_error": "In our tests on over 100 crystals, our DFT code's and VASP's mean charges of an element differed by 0.01 e in the median, and by about 0.3 e at most, in perchlorates, where our DFT code's match a calculation with all the electrons."}, "notes": ["Sites are numbered by element in the order of the structure's list, and are given only where an element's atoms differ by 0.05 e or more.", "A Bader charge is not an oxidation state: in a salt it's usually smaller, and in an alloy it also counts how the atoms share the space.", "Our own script averages the atoms' charges, and gives any maximum of the density on a bond between two like atoms of a non-metal or metalloid to those atoms.", "Electrons between the atoms, as in an electride, count as an atom's unless the density has a maximum there.", "The values leave out spin–orbit coupling."], "structure": {"cell": {"a": 3.337, "c": 11.816}, "sites": [["Ta", "1a", 0, 0, 0], ["Ta", "1a", 0, 0, 0.3117], ["Ta", "1b", "1/3", "2/3", 0.4996], ["Nb", "1b", "1/3", "2/3", 0.8119], ["C", "1c", "2/3", "1/3", 0.4056], ["C", "1c", "2/3", "1/3", 0.9085], ["As", "1a", 0, 0, 0.6547], ["As", "1b", "1/3", "2/3", 0.1561]], "relaxed_in": "r²SCAN", "starting_structure": "a calculated one from the Open Quantum Materials Database"}, "values": {"mean_charges_e": {"Ta": 1.62, "Nb": 1.47, "C": -1.97, "As": -1.19}, "charges_of_unlike_sites_e": {"C1": -2.01, "C2": -1.94}, "mean_basin_volumes_Å3": {"Ta": 12.5, "Nb": 12.6, "C": 11.8, "As": 20.2}}, "ground_state": {"method": "r²SCAN", "program": "our DFT code", "energy_above_hull_meV_per_atom": 14, "magnetic_order": "none"}, "run_times": {"this_property": ["Our DFT code, r²SCAN single point with Bader charges (8 atoms, 972 k-points): 30 s on 4 vCPUs (AMD EPYC)."]}}